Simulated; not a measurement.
{"formula": "Y3Sc7", "space_group": "C2/m", "property": "Bader charges", "method": {"name": "r²SCAN, with Bader's analysis of the density", "program": "our DFT code", "known_error": "In our tests on over 100 crystals, our DFT code's and VASP's mean charges of an element differed by 0.01 e in the median, and by about 0.3 e at most, in perchlorates, where our DFT code's match a calculation with all the electrons."}, "notes": ["Sites are numbered by element in the order of the structure's list, and are given only where an element's atoms differ by 0.05 e or more.", "A Bader charge is not an oxidation state: in a salt it's usually smaller, and in an alloy it also counts how the atoms share the space.", "Our own script averages the atoms' charges, and gives any maximum of the density on a bond between two like atoms of a non-metal or metalloid to those atoms.", "Electrons between the atoms, as in an electride, count as an atom's unless the density has a maximum there.", "The remaining notes are on the crystal's structure and ground state.", "r²SCAN can give a metal moments that are too large, or that the real one lacks, and can choose the wrong order."], "values": {"mean_charges_e": {"Y": 0.54, "Sc": -0.2}, "charges_of_unlike_sites_e": {"Y1": 0.58, "Y2": 0.52, "Sc1": -0.45, "Sc2": -0.4, "Sc3": 0.18, "Sc4": -0.25}, "mean_basin_volumes_Å3": {"Y": 25.8, "Sc": 28.4}, "electrons_outside_the_atoms_per_formula_unit": 0.25}, "structure": {"cell": {"a": 17.399, "b": 4.94, "c": 6.723, "beta": 105.54}, "sites": [["Y", "2a", 0, 0, 0], ["Y", "4i", 0.1979, 0, 0.6016], ["Sc", "2c", 0, 0, 0.5], ["Sc", "4i", 0.1992, 0, 0.0979], ["Sc", "4i", 0.3993, 0, 0.1995], ["Sc", "4i", 0.4015, 0, 0.7026]], "relaxed_in": "r²SCAN", "starting_structure": "a calculated one from the Alexandria database"}, "ground_state": {"method": "r²SCAN", "program": "our DFT code", "energy_above_hull_meV_per_atom": 85, "magnetic_order": "antiferromagnetic"}, "notes_on_the_results": {"notes": ["The density has maxima away from the nuclei, whose 0.25 electrons per formula unit belong to no atom."]}, "run_times": {"this_property": ["Our DFT code, r²SCAN single point with Bader charges (20 atoms, 192 k-points, spin-polarised): 23 min on 16 vCPUs (Intel Xeon)."]}}